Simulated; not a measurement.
{"material": "anatase TiO₂ with 2 In for Ti and 1 O vacancy in 8 formula units, in the lowest arrangement found, stress-free", "wanted": "its permittivity, soft modes and gap, as a capacitor's dielectric", "series": ["anatase TiO₂ with 2 M for Ti and 1 O vacancy in 8 formula units, in the lowest arrangement found, stress-free: M changes", "anatase TiO₂ with n times 2 In for Ti and 1 O vacancy, in the lowest arrangement found, stress-free: the share changes", "anatase TiO₂ with 2 In for Ti in 8 formula units, made neutral, in the lowest arrangement found, stress-free: what makes it neutral changes"], "method": "Plane-wave PAW DFT in VASP 6.6.1 (a patched build, r10 and r13), at 0 K and without spin, in a neutral periodic cell, Ti₆In₂O₁₅. It has a cutoff of 600 eV, mostly the GW potentials, a correction for Pulay stress, and 8 k-points, moved a quarter of a step off Γ. The learned potential PET-MAD relaxed all 13 distinct arrangements of the added and missing atoms. It then searched for distortions from 215 shaken starts, and PBEsol relaxed its lowest 3 minima and went on from the lowest. The arrangements had two searches, of which the second and longer favoured symmetric ones, and replaced the first only if PBEsol put it 3 meV per formula unit lower. Each functional relaxed the atoms and the lattice itself, and went on downhill wherever a vibration at Γ was unstable, alone or with a strain, whose stiffness was taken from the learned potential. So only distortions with this cell's period were tried. PBEsol had put another form of the anatase cell, with 5.4% less volume, within 17 meV per formula unit of its own, so r²SCAN+rVV10 and the LDA then relaxed it too. Since the functionals then had different forms of the anatase cell, PBEsol relaxed another functional's form too. That gave no minimum of this phase over 0.5 meV per formula unit below the one that each functional already had, which may be such a form itself. Each functional's values are for the lowest minimum of this phase that it reached, to within 0.5 meV per formula unit, and any force constants that it takes from PBEsol are for PBEsol's own relaxation of that form or of its start. Force constants are by central differences: along all 66 directions in PBEsol, and along the soft and polar ones (16 in r²SCAN+rVV10 and 18 in the LDA) in the others, with PBEsol's between the rest. Optical permittivities and Born charges are by perturbation theory, which VASP doesn't have for meta-GGAs. So each permittivity that is labelled r²SCAN+rVV10 has that functional's structure and forces, but PBEsol's optical part and Born charges on that structure. For fields of 1 MV/cm, the atoms are relaxed at fixed strain under the field's forces on their zero-field Born charges, with the symmetry that the field leaves. Gaps are on a finer mesh through Γ. A hybrid's is for the r²SCAN+rVV10 structure, as PBEsol's gap there plus the hybrid's change from it on a coarse mesh. The dielectric-dependent hybrid is PBE0 with its share of exact exchange set to 1 over PBEsol's mean optical permittivity there.", "definitions": "Permittivities are relative and at fixed strain, for one domain with classical ions at 0 K, and have no part from moving walls, hopping defects or carriers. a, b and c are the conventional axes of the ideal anatase structure, as this cell deforms them. Where it shears them, values along a, b and c are along the three perpendicular directions that lie nearest to them. A mean is a third of the trace. A numerical range is for every force constant being 0.1 eV/Å² stiffer or softer, and a permittivity is given as over a value where a direction that carries a dipole is too flat to resolve. The permittivity between two fields is the change in electric displacement over the change in field, each applied to the relaxed cell. An axis's soft mode is the lowest transverse vibration that gives at least a tenth of the ions' permittivity along it, or else the one that gives most. Where several give about a tenth, a slight change in the forces can change which that is. A negative frequency is an imaginary one. A polar distortion is one that allows a polarisation which the ions on their ideal sites wouldn't, and may be only a dopant's off-centring. Shifts are from the nearest ideal sites, less the anions' mean shift. Their polarisation has no part from the electrons, and includes that of the atoms that move around a dopant or vacancy, which isn't ferroelectricity. Space groups hold within 0.012 Å, and coordinations are Hoppe's effective ones. A cell's framework is the bonds of the cations on Ti's sites, up to 1.3 times each one's mean length. The cell counts as its phase while it keeps most of the ideal framework's bonds, gains few others, and keeps roughly its shape, so it may be tilted, distorted, or rebuilt around a dopant.", "known_errors": ["Against measurements, where the first method is judged by marks that were set beforehand. In these checks alone, a cell with any polar distortion counts as having a 1/ε of 0, since none of the measured crystals is ferroelectric.", "1/ε of rutile, anatase, SnO₂ and GeO₂ at room temperature, in r²SCAN+rVV10, PBEsol and the LDA: 7 values are off by a mean 27%, 31% and 21%, or with signs −23%, −31% and −19% (mark 20%). That misses.", "1/ε of rutile, titanates and BaZrO₃ under 50 K, in r²SCAN+rVV10, PBEsol and the LDA: 6 values are off by a mean 32%, 49% and 31%, or with signs −27%, −49% and −2.7% (mark 20%). That misses.", "1/ε between undoped oxides or their axes, in r²SCAN+rVV10, PBEsol and the LDA: 20 changes are off by 23%, 24% and 26% of their mean size (mark 50%); the sign is right in 20, 20 and 20 of 20 (mark 80%). That passes. Scored again afterwards, with each polar cell's own permittivity: 20 changes are off by 24%, 26% and 26% of their mean size; the sign is right in 20, 19 and 20 of 20.", "1/ε with doping or alloying, in rutile, perovskites and MgO, where Al in rutile has only a sign, in r²SCAN+rVV10, PBEsol and the LDA: 7 changes are off by 132%, 122% and 136% of their mean size (mark 50%); the sign is right in 8, 5 and 7 of 10 (mark 80%). That misses. Scored again afterwards, with each polar cell's own permittivity: 7 changes are off by 62%, 72% and 63% of their mean size; the sign is right in 8, 6 and 7 of 10.", "SrTiO₃'s permittivity between ±1 MV/cm at room temperature, from a fit that is probably extrapolated, and which of two directions in rutile a field lowers more, in r²SCAN+rVV10, PBEsol and the LDA: 1 value is off by 39%, 54% and 17%, or with signs 39%, 54% and 17% (mark 30%); the sign is right in 1, 1 and 1 of 1 (mark 100%). That misses.", "Undoped oxides' soft modes at room temperature, in r²SCAN+rVV10, PBEsol and the LDA: 11 values are off by a mean 17%, 27% and 15%, or with signs −14%, −27% and −9% (mark 15%). That misses.", "Undoped oxides' lattice constants at room temperature, in r²SCAN+rVV10, PBEsol and the LDA: 12 values are off by a mean 0.2%, 0.3% and 1.2%, or with signs −0.2%, −0.3% and −1.2% (mark 0.5%). That passes.", "Undoped oxides' optical permittivity, which for the first method is PBEsol's on its structure, in r²SCAN+rVV10, PBEsol and the LDA: 7 values are off by a mean 15%, 16% and 15%, or with signs 15%, 16% and 15% (mark 10%). That misses.", "Undoped oxides' gaps, mostly optical ones, in HSE06, the dielectric-dependent hybrid, r²SCAN+rVV10, PBEsol and the LDA: 18 values are off by a mean 8%, 6%, 29%, 42% and 40%, or with signs −2.6%, 3.0%, −29%, −42% and −40% (mark 10%); 11 changes are off by 38%, 20%, 38%, 48% and 43% of their mean size (mark 50%); the sign is right in 10, 11, 10, 9 and 10 of 11 (mark 80%). That passes.", "A ferroelectric cell's permittivity is that of one frozen domain. So a dopant or strain that makes it more polar can lower it here, and yet raise it at room temperature, by bringing the Curie point nearer. No such permittivity has a check against measurements.", "A finer k-mesh moved a soft mode's force constant by up to 0.1 eV/Å² in rutile, anatase and SrTiO₃, which is about 3% of a permittivity of 100, and 30% of one of 1,000. Equivalent axes can differ by as much. Four cases were repeated whole on finer meshes, which moved their gaps by under 1%.", "In the first 63 repeats in Quantum ESPRESSO, with other potentials, PBEsol's 1/ε differed by a median 3%. Soft crystals differed more: KTaO₃'s permittivity was about 330 here and 2,500 there, and BaO's 109 and 75.", "A doped cell is one arrangement, and not an average over them. So the arrangement, and the cell's shape, can decide the sign of a change, and of a trend with the share.", "The learned potential slightly favours polar forms. Of the first 135 cells that were searched again from another seed, two ended lower, by 1 and 4 meV per formula unit. "], "doubts": ["Some of these results are doubtful; see the notes after them."], "static_permittivity_along_a_b_c": {"PBEsol": [15.7, 26.2, 21.2]}, "mean_static_permittivity": {"PBEsol": 21.0}, "principal_static_permittivities": {"PBEsol": [14.6, 19.4, 29.0]}, "optical_permittivity_along_a_b_c": {"PBEsol": [5.3, 5.21, 5.39]}, "soft_mode_along_a_b_c_per_cm": {"PBEsol": [478, 174, 228]}, "its_share_of_the_ions'_permittivity": {"PBEsol": [0.13, 0.09, 0.18]}, "the_cell's_lowest_and_highest_optical_vibration_per_cm": {"PBEsol": [69, 948]}, "gap_eV": {"PBEsol": 2.72, "HSE06": 4.28, "dielectric-dependent hybrid": 4.2}, "dielectric-dependent_hybrid's_share_of_exact_exchange": 0.164, "space_group": {"r²SCAN+rVV10": "P1, with a polar distortion", "PBEsol": "P1, whose arrangement is itself polar", "LDA": "P1, with a polar distortion"}, "a_b_c_A": {"PBEsol": [3.535, 3.763, 10.72]}, "angles_deg": {"PBEsol": [76.5, 87.5, 87.4]}, "volume_per_formula_unit_A3": {"PBEsol": 34.61}, "changes": {"from": "anatase TiO₂, stress-free", "1000 over the mean static permittivity": {"PBEsol": 28.3, "methods_agree_on_the_sign": "no"}, "the permittivity between fields of ±1 MV/cm along the most polarisable axis": {"PBEsol": -36.5, "methods_agree_on_the_sign": "no"}, "the gap, in eV": {"PBEsol": 0.58, "HSE06": 0.59, "dielectric-dependent hybrid": 0.7, "methods_agree_on_the_sign": "yes"}}, "notes_on_the_results": {"doubts": ["The anatase cell ends in another form in PBEsol than in r²SCAN+rVV10 and the LDA, so their values are for different structures, in which some distances differ by about 1.8 Å or more, even at one volume.", "From some starts the learned potential relaxed the anatase cell into another structure, which it put about 73 meV per formula unit lower, so that cell is probably only metastable.", "The anatase cell may be better seen as another phase, since in PBEsol 2 of its Ti's octahedra have twisted into trigonal prisms.", "The anatase cell is partly rebuilt, since in r²SCAN+rVV10 its framework has 5 bonds that the ideal phase lacks.", "The anatase cell is partly rebuilt, since in PBEsol its framework has 2 bonds that the ideal phase lacks.", "The anatase cell is partly rebuilt, since in the LDA its framework has 6 bonds that the ideal phase lacks.", "The anatase cell is at the edge of what counts as that phase, since in the LDA its bonds or its shape have changed by more than the search itself allowed.", "The functionals differ more than twofold on the static permittivity along each form's most polarisable axis (b in r²SCAN+rVV10; b in PBEsol; a in the LDA).", "In the LDA a field of 1 MV/cm polarises it over 50% more than its static permittivity would, so it's probably driven into or near another form, and may not come back.", "In r²SCAN+rVV10 and the LDA the cell is polar, so its permittivity may be a frozen ferroelectric's, and far from that at room temperature."]}, "run_times": ["a search with the learned potential PET-MAD (23 atoms): 370 s on 16 vCPUs (AMD EPYC).", "a search with the learned potential PET-MAD (23 atoms): 265 s on 32 vCPUs (AMD EPYC).", "PBEsol relaxation in VASP, 6 runs (23 atoms): 148 to 398 s each on 16 vCPUs (AMD EPYC, Intel Xeon).", "PBEsol forces on displaced atoms in VASP, 10 runs (23 atoms): 1,122 to 1,585 s each on 16 vCPUs (AMD EPYC, Intel Xeon).", "r²SCAN+rVV10 relaxation in VASP, 5 runs (23 atoms): 554 to 1,250 s each on 16 vCPUs (AMD EPYC, Intel Xeon).", "PBEsol permittivity and Born charges by perturbation theory in VASP, 3 runs (23 atoms): 495 to 782 s each on 16 vCPUs (AMD EPYC, Intel Xeon).", "r²SCAN+rVV10 forces on displaced atoms in VASP, 15 runs (23 atoms): 615 to 1,571 s each on 16 vCPUs (AMD EPYC, Intel Xeon).", "LDA relaxation in VASP, 3 runs (23 atoms): 152 to 346 s each on 16 vCPUs (AMD EPYC, Intel Xeon).", "LDA forces on displaced atoms in VASP, 7 runs (23 atoms): 148 to 1,549 s each on 16 vCPUs (AMD EPYC, Intel Xeon).", "r²SCAN+rVV10 relaxation under constant forces in VASP, 2 runs (23 atoms): 872 to 1,109 s each on 16 vCPUs (AMD EPYC).", "r²SCAN+rVV10 levels on a fine mesh in VASP (23 atoms): 554 s on 16 vCPUs (AMD EPYC).", "PBEsol relaxation under constant forces in VASP, 2 runs (23 atoms): 169 to 196 s each on 16 vCPUs (AMD EPYC).", "PBEsol levels on a fine mesh in VASP, 3 runs (23 atoms): 265 to 287 s each on 16 vCPUs (AMD EPYC).", "LDA permittivity and Born charges by perturbation theory in VASP (23 atoms): 565 s on 16 vCPUs (Intel Xeon).", "LDA relaxation under constant forces in VASP, 2 runs (23 atoms): 280 to 481 s each on 16 vCPUs (AMD EPYC).", "LDA levels on a fine mesh in VASP (23 atoms): 262 s on 16 vCPUs (AMD EPYC).", "HSE06 single point in VASP, 2 runs (23 atoms): 575 to 756 s each on 32 vCPUs (AMD EPYC).", "dielectric-dependent hybrid single point in VASP (23 atoms): 732 s on 32 vCPUs (AMD EPYC).", "a relaxation with the learned potential PET-MAD (23 atoms): 48 s on 8 vCPUs (Intel Xeon)."]}